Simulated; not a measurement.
{"formula": "YAsO4", "space_group": "I4_1/a", "property": "lattice thermal conductivity", "of": {"temperature_K": 300}, "method": {"name": "the phonons' Boltzmann equation with three-phonon, four-phonon and isotope scattering, and wave-like tunnelling between branches, on forces from r²SCAN", "program": "The DFT code, phono3py 4.13 and FourPhonon 1.3, with our own scripts for the force constants", "known_error": "In our test of r²SCAN near 300 K on 44 crystals that are bonded in three dimensions, it lay typically 13% above single crystals' measured values and 50% above polycrystals', and one in ten was off by a factor of 2."}, "notes": ["The conductivity is a mean over directions, for the perfect lattice as it is at 0 K, whether or not that survives to this temperature.", "The force constants were fitted to the forces in 118 randomly displaced supercells, with Born charges found by perturbation theory with r²SCAN.", "The strongest bonds set the cubic forces' share, which says little of a loosely held atom.", "The carriers' medians are weighted by the heat that each mode carries, and that of the free path needn't be the product of the other two. These medians follow whichever modes still carry the heat, so more scattering can raise them.", "Branches are counted from the lowest at each wavevector.", "The phonons' mesh has 810 wavevectors, and a listed mode's share of the heat is that of all its equivalent wavevectors together. The modes nearest Γ also stand for the longer waves that the mesh misses, so their shares, and those of the lowest frequencies, depend on the mesh.", "Tunnelling between branches is in the conductivity, and is left out of the shares of the heat and of the medians.", "The crystal is taken as perfectly ordered, and any mixing of its elements on one kind of site, as in a solid solution, would usually lower the conductivity, and greatly if their masses differ widely.", "Wavevectors q are in the reciprocal axes of the conventional cell.", "The remaining notes are on the crystal's structure and ground state.", "The gap in r²SCAN is typically 20 to 30% too narrow, by our tests."], "caution": "The crystal's structure or ground state is in some doubt; see the notes after the results.", "structure": {"origin_choice": 2, "cell": {"a": 4.996, "c": 11.217}, "sites": [["Y", "4a", 0, 0.25, 0.125], ["As", "4b", 0, 0.25, 0.625], ["O", "16f", 0.1463, 0.0006, 0.2962]], "relaxed_in": "r²SCAN", "starting_structure": "a calculated one from the Open Quantum Materials Database"}, "values": {"conductivity_W_per_m_K": 12, "conductivity_by_axis_W_per_m_K": {"a": 13, "b": 13, "c": 8.9}, "isotopically_pure_conductivity_W_per_m_K": 12, "conductivity_in_100_nm_grains_W_per_m_K": 8.1, "conductivity_by_axis_within_one_100_nm_grain_W_per_m_K": {"a": 9.0, "b": 9.0, "c": 6.3}, "frequency_below_which_heat_is_carried_in_100_nm_grains_cm-1": {"50%": 118, "90%": 258}, "percent_of_heat_by_the_lowest_three_branches_in_100_nm_grains": 62, "lattice_thermal_diffusivity_mm2_per_s": 4.5, "isochoric_heat_capacity_MJ_per_m3_K": 2.58, "heat_carriers": {"median_free_path_nm": 29, "median_speed_km_per_s": 3.4, "median_lifetime_ps": 7.5, "percent_of_heat_capacity_that_carries_half_the_heat": 2.0}, "frequency_below_which_heat_is_carried_cm-1": {"50%": 99, "90%": 216}, "percent_of_heat_by_frequency_cm-1": {"0 to 50": 17, "50 to 100": 33, "100 to 150": 26, "150 to 200": 12, "200 to 250": 4, "250 to 300": 3, "300 to 350": 2, "over 350": 3}, "percent_of_heat_by_branch": {"1": 25, "2": 23, "3": 24, "4": 3, "5": 4, "6": 4, "7 to 36": 16}, "modes_that_carry_the_most_heat": [{"branch": 3, "at": "q = (1/9, 0, 0)", "equivalent_wavevectors": 4, "frequency_cm-1": 53, "speed_km_per_s": 7.2, "lifetime_ps": 34, "percent_of_heat": 4.6}, {"branch": 2, "at": "q = (1/9, 0, 0)", "equivalent_wavevectors": 4, "frequency_cm-1": 31, "speed_km_per_s": 4.8, "lifetime_ps": 54, "percent_of_heat": 3.3}, {"branch": 3, "at": "q = (1/9, 0, 1/5)", "equivalent_wavevectors": 8, "frequency_cm-1": 65, "speed_km_per_s": 6.7, "lifetime_ps": 16, "percent_of_heat": 3.0}, {"branch": 1, "at": "q = (1/9, 0, 1/5)", "equivalent_wavevectors": 8, "frequency_cm-1": 34, "speed_km_per_s": 3.6, "lifetime_ps": 43, "percent_of_heat": 2.3}, {"branch": 2, "at": "q = (1/9, 0, 1/5)", "equivalent_wavevectors": 8, "frequency_cm-1": 39, "speed_km_per_s": 4.3, "lifetime_ps": 27, "percent_of_heat": 2.0}, {"branch": 3, "at": "q = (1/9, 1/9, 1/5)", "equivalent_wavevectors": 8, "frequency_cm-1": 84, "speed_km_per_s": 6.7, "lifetime_ps": 10, "percent_of_heat": 1.6}, {"branch": 1, "at": "q = (1/9, 1/9, 0)", "equivalent_wavevectors": 4, "frequency_cm-1": 37, "speed_km_per_s": 4.1, "lifetime_ps": 44, "percent_of_heat": 1.6}, {"branch": 3, "at": "q = (0, 0, 1/5)", "equivalent_wavevectors": 2, "frequency_cm-1": 39, "speed_km_per_s": 6.5, "lifetime_ps": 39, "percent_of_heat": 1.5}], "heat_capacity_weighted_anharmonic_linewidth_percent_of_frequency": 1.1, "cubic_forces_at_classical_thermal_displacements_percent_of_harmonic": 14, "four_phonon_percent_of_heat_carrying_phonons_scattering": 3, "tunnelling_percent_of_conductivity": 3}, "ground_state": {"method": "r²SCAN", "program": "dft", "energy_above_hull_meV_per_atom": 7, "magnetic_order": "none"}, "notes_on_the_results": {"notes": ["The conductivity would be 3% higher without four-phonon scattering, and 1% lower in the relaxation-time approximation.", "Our own correction for the longest sound waves, which phono3py's mesh samples poorly, gives 10% of the conductivity.", "The grains' walls are taken to scatter every phonon. The conductivity in grains includes 0.31 W/(m K) of tunnelling, which was calculated again with the walls' scattering added to the modes' widths. The values by axis within one grain include tunnelling.", "By the fitted force constants, the lowest optical mode at Γ is 156 cm⁻¹, moving the atoms mostly perpendicular to c, with 71% of its kinetic energy on Y and 19% on As; and the lowest mode of the waves that double the cell, at the zone-boundary point q = (0, 0, 1), is 93 cm⁻¹, moving the atoms mostly perpendicular to c, with 54% of its kinetic energy on Y, 27% on As and 19% on O. A mode can be low because its atoms are heavy, so these shares needn't show which atom is held most loosely.", "A separate calculation of its harmonic spectrum, by frozen waves, found no imaginary mode at its own wavevectors.", "The remaining notes are on the crystal's structure and ground state.", "The crystal lies 7 meV per atom above another structure of this formula, one from the Materials Project in space group I4_1/amd."]}, "run_times": {"this_property": ["Drawing of randomly displaced supercells: 2 s on 4 vCPUs (Intel Xeon).", "r²SCAN single point, 24 runs (60 atoms): from 8 s (2×2×2 k-mesh) to 16 s (12 k-points) on 16 vCPUs (AMD EPYC), summing to 4.1 min.", "r²SCAN single point, 98 runs: from 10 s (48 atoms, 4 k-points) to 27 s (60 atoms, 6 k-points) on 4 vCPUs (AMD EPYC), summing to 29 min.", "r²SCAN DFPT permittivity and Born charges with their ground state (12 atoms, 75 k-points, further k-points of its own for the field's response): 9 s on 16 vCPUs (AMD EPYC).", "phono3py and FourPhonon, phonon Boltzmann transport with three-phonon scattering and randomly sampled four-phonon processes, after a fit of force constants to given forces (12 atoms, 810 three-phonon q-points): 3.6 min on 16 vCPUs (AMD EPYC).", "Together these used 4.0 vCPU-hours."]}}